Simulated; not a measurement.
{"formula": "Zn2CrTa2O8", "space_group": "P-1", "property": "magnetic ground state among collinear orders", "method": {"name": "r²SCAN+U (U = 1 eV on Cr)", "program": "dft", "known_error": "On oxides and halides with a U in our tests, it told rightly whether a magnet has a net moment or is an antiferromagnet in 158 of 184, missed measured ordered moments by 0.3 μB on average, and gave an order to 10 of 11 that really have none. Its competing phases and elements may have used any of our builds. Put on one zero, their energies agreed within 0.13 meV per atom in nine of ten, but about one magnetic run in fifty ended in another state."}, "notes": ["The moments are spins alone, and a site's is that within a sphere whose radius is about 0.4 of its atom's shortest bond.", "The values with spin–orbit coupling rest on a further run, with no atom moved and the spins started along c. All the others leave it out.", "In our tests on oxides, the gap in r²SCAN with a U missed measured ones by 0.5 eV on average, and was about as often too wide as too narrow."], "caution": "Some of these results are doubtful; see the notes after them.", "values": {"magnetic_order": "antiferromagnetic", "kind_of_order_is_decided_in_this_method": true, "net_moment_μB_per_formula_unit": 0.0, "site_moments_μB": {"Cr": [3.07, -3.07]}, "with_spin_orbit": {"sizes_of_spin_moments_μB": {"Cr": 3.07}}, "without_it_on_the_same_k_points": {"sizes_of_spin_moments_μB": {"Cr": 3.07}}, "list_of_orders": [{"order": "the ground state's order (spins opposed in all of the Cr–Cr pairs at 3.11 Å, all at 3.18 Å, all at 4.88 Å and all at 9.93 Å)", "energy_meV_per_magnetic_atom": -24}, {"order": "spins opposed in all of the Cr–Cr pairs at 3.11 Å, all at 3.18 Å, all at 4.88 Å and none at 9.93 Å", "energy_meV_per_magnetic_atom": -24}, {"order": "spins opposed in all of the Cr–Cr pairs at 3.11 Å, all at 3.18 Å, none at 4.88 Å and all at 9.93 Å", "energy_meV_per_magnetic_atom": -23}, {"order": "spins opposed in all of the Cr–Cr pairs at 3.11 Å, all at 3.18 Å, none at 4.88 Å and none at 9.93 Å", "energy_meV_per_magnetic_atom": -23}, {"order": "parallel spins", "energy_meV_per_magnetic_atom": 0}]}, "structure": {"cell": {"a": 5.205, "b": 5.946, "c": 9.985, "alpha": 104.79, "beta": 90.94, "gamma": 91.24}, "sites": [["Zn", "2i", 0.2379, 0.0677, 0.4398], ["Zn", "2i", 0.2652, 0.6269, 0.5581], ["Cr", "2i", 0.248, 0.8578, 0.0029], ["Ta", "2i", 0.2292, 0.4708, 0.234], ["Ta", "2i", 0.2666, 0.2133, 0.7645], ["O", "2i", 0.0671, 0.7085, 0.1455], ["O", "2i", 0.067, 0.4137, 0.6388], ["O", "2i", 0.0687, 0.2149, 0.1204], ["O", "2i", 0.1347, 0.9452, 0.6128], ["O", "2i", 0.3624, 0.3454, 0.3869], ["O", "2i", 0.414, 0.052, 0.882], ["O", "2i", 0.4365, 0.7923, 0.3644], ["O", "2i", 0.4427, 0.5153, 0.8539]], "relaxed_in": "r²SCAN+U (U = 1 eV on Cr)", "starting_structure": "a calculated one from the Materials Project"}, "ground_state": {"method": "r²SCAN+U", "program": "dft", "energy_above_hull_meV_per_atom": 73}, "notes_on_the_results": {"notes": ["By their coarse meshes of k-points, the list's energies can be several meV off.", "Spins are opposed in all of the Cr–Cr pairs at 3.10 Å and in all at 3.12 Å. The spins form alternating (100) layers, 2.6 Å apart.", "This is the lowest state found from 16 collinear starts. The list's distances and energies, per Cr, are from rougher runs with fewer k-points, on the structure relaxed from parallel spins. With the two compared states relaxed and with the full k-points, this state lies 27 meV per Cr below parallel spins. The list leaves out further states, from −18.1 up.", "The electrons with a U may settle in several states, and this is the lowest that a search found in this cell."]}}